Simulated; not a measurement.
{"formula": "CaAgVO4", "space_group": "Pnma", "property": "surface energy and band edges", "of": {"face": "(1 0 1)", "termination": "Ag (out of AgV), with 2 O at 1.06 Å, O at 1.21 Å, O at 1.44 Å, V (out of AgV) at 1.74 Å and Ca2Ag at 2.38 Å beneath it as cut"}, "method": {"name": "r²SCAN on a slab", "program": "dft"}, "notes": ["The cut isn't flat, but goes round some atoms.", "The slab is bare and stoichiometric. A learned potential (PET-OMat) chose its cut and starting positions, from which r²SCAN relaxed it.", "The remaining notes are on the crystal's structure and ground state.", "r²SCAN puts Cu's and Ag's filled d levels too high, so such a compound's gap is typically 0.8 to 1.5 eV too narrow, and can close."], "caution": "Some of these results are doubtful; see the notes after them.", "structure": {"cell": {"a": 7.035, "b": 5.896, "c": 9.346}, "sites": [["Ag", "4c", 0.2166, 0.25, 0.062], ["Ca", "4c", 0.4988, 0.25, 0.7651], ["V", "4c", 0.2417, 0.25, 0.3967], ["O", "4c", 0.0316, 0.25, 0.4844], ["O", "4c", 0.4191, 0.25, 0.5207], ["O", "8d", 0.2434, 0.509, 0.79]], "relaxed_in": "r²SCAN", "starting_structure": "a calculated one from the Materials Cloud three-dimensional crystals database, as copied in the data set Massive Atomic Diversity", "slab": {"atoms": 56, "thickness_A": 11.2, "surface_cell": {"a": 5.9, "b": 11.7, "gamma": 90.0}}}, "values": {"surface_energy_J_per_m2": null, "ionisation_energy_eV": null, "electron_affinity_eV": null}, "ground_state": {"method": "r²SCAN", "program": "dft", "energy_above_hull_meV_per_atom": 0, "magnetic_order": "none"}, "notes_on_the_results": {"notes": ["More than 3.5 Å below the face, neighbouring atoms move 0.9 Å against each other as the slab relaxes, so it may no longer be a piece of this crystal. So its figures are unreliable, and none is given as a value.", "The cut breaks 8.7 Ca–O (2.35 to 2.36 Å) and 5.8 Ag–O (2.23 to 2.26 Å) bonds per nm², besides 5.8 Ag–O (2.97 Å) contacts, for the two new faces together."], "on_the_method": {"known_error": "None applies, since it gives no value."}}, "run_times": {"this_property": ["The learned potential PET-OMat, first guess at the structure, which DFT may not use (28 atoms): 13 s on 4 vCPUs (AMD EPYC).", "The learned potential PET-OMat, screening and relaxations of candidate slabs, 3 runs (at most 128 atoms): from 4.2 min (1 face) to 24 min (13 faces) on 16 vCPUs (AMD EPYC), summing to 35 min.", "r²SCAN relaxation in a fixed cell, 5 runs (cell with vacuum): from 28 s (56 atoms, 9 k-points, 6 steps) to 58 s (56 atoms, 6 k-points, 16 steps) on 16 vCPUs (AMD EPYC), summing to 3.4 min.", "r²SCAN single point, 6 runs (cell with vacuum): from 14 s (56 atoms, 6 k-points) to 33 s (84 atoms, 12 k-points) on 16 vCPUs (AMD EPYC), summing to 2.2 min.", "r²SCAN single point, 4 runs: from 18 s (28 atoms, 45 k-points) to 49 s (56 atoms, 4 k-points, cell with vacuum) on 4 vCPUs (AMD EPYC), summing to 1.8 min.", "r²SCAN single point with band energies, 2 runs (84 atoms, cell with vacuum): 66 s (9 k-points, bands at 14 k-points) and 79 s (12 k-points, bands at 22 k-points) on 16 vCPUs (AMD EPYC).", "r²SCAN single point with band energies, 2 runs (28 atoms, 24 k-points, bands at 1 k-point): 17 to 19 s each on 4 vCPUs (AMD EPYC).", "HSE06 single point with band energies, 2 runs (28 atoms, 24 k-points): 36 s (bands at 2 k-points) and 37 s (bands at 1 k-point) on 16 vCPUs (AMD EPYC).", "HSE06 single point, 2 runs (56 atoms, cell with vacuum): 71 s (6 k-points) and 75 s (4 k-points) on 16 vCPUs (AMD EPYC).", "Together these used 13 vCPU-hours.", "These runs were for 3 cuts of its faces together."]}}